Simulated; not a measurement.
{"formula": "CaNpCl6", "space_group": "C2/m", "property": "refractive index and optical absorption", "method": {"name": "r²SCAN+rVV10 by independent particles, moved to HSE06's gap, without excitons, local fields, phonons or spin–orbit coupling", "program": "dft", "known_error": "We have no test on magnets, and in our tests on 54 other crystals with direct gaps over 1.2 eV, it missed the refractive index measured below the gap by 3% on average."}, "notes": ["Spin–orbit coupling, which is left out, splits a partly filled f shell, and may change the gap and this spectrum markedly.", "The onsets share the error of HSE06's gap. We have no test on such magnets, and in our tests on four magnetic dioxides of actinides HSE06 missed the measured gap by 0.3 eV on average.", "The remaining notes are on the crystal's structure and ground state.", "A partly filled 5f shell has several states in r²SCAN, and a calculation can end in one that is up to 0.1 eV per atom above the lowest, with another gap and another ranking of the magnetic orders.", "The ground state's moments on neptunium are the spins alone, without the orbital moments that spin–orbit coupling brings. The real moments on neptunium, and their order, may be quite different, or they may vanish.", "r²SCAN puts the filled 5f levels of neptunium too high and the empty ones too low, so the real gap may be much wider than r²SCAN's, as it was by 1.5 to 2 eV in our tests of three dioxides.", "With spin–orbit coupling a gap in r²SCAN+rVV10 is usually too narrow, so it needn't be nearer the real one than the gap without.", "r²SCAN+rVV10 can choose the wrong magnetic order, or give one to a crystal that really has none."], "caution": "Some of these results are doubtful; see the notes after them.", "structure": {"cell": {"a": 6.673, "b": 10.892, "c": 6.647, "beta": 105.91}, "sites": [["Ca", "2a", 0, 0, 0], ["Np", "2d", 0, 0.5, 0.5], ["Cl", "4i", 0.2471, 0, 0.7358], ["Cl", "8j", 0.2343, 0.3374, 0.7453]], "relaxed_in": "r²SCAN+rVV10", "starting_structure": "a calculated one from the Alexandria database"}, "values": {"refractive_index_at_long_wavelengths": 1.75, "electronic_permittivity": 3.08, "refractive_index_at_589_nm": 1.79, "refractive_index_at_589_nm_by_polarisation": {"along b": 1.76, "at 37° from a": 1.79, "at 53° from c": 1.81}, "birefringence_at_long_wavelengths": 0.047, "birefringence_at_589_nm": 0.051, "abbe_number": 33, "onset_of_direct_absorption_at_1_per_μm_eV": 4.53, "onset_above_band_gap_eV": 0.96, "onset_of_direct_absorption_at_10_per_μm_eV": 4.63, "direct_absorption_at_589_nm_per_μm": 0, "efficiency_of_an_ideal_solar_cell_0.5_μm_thick_by_direct_absorption_percent": 0.3}, "ground_state": {"method": "r²SCAN+rVV10", "program": "dft", "energy_above_hull_meV_per_atom": 15, "magnetic_order": "antiferromagnetic"}, "notes_on_the_results": {"notes": ["Every transition is moved up by 1.81 eV, which makes the least direct gap 3.56 eV, as in HSE06. That is also its band gap.", "The transition across r²SCAN+rVV10's least direct gap is forbidden or nearly so: its Kane energy 2|p|²/m is under 0.01 eV. No transition at that point up to 3.0 eV higher has a mean Kane energy of 1 eV.", "Direct absorption that is under 1 per μm, but can still matter in a thick piece, begins at the least direct gap of 3.56 eV.", "Some polarisation reaches 1 per μm at 3.64 eV, but from 3.93 to 4.51 eV none does, and only at 4.59 eV do they all. The first polarisation lies at 49° from c and the last at 44° from c, 11° apart. In between, the strongest absorption falls back to 0.00 per μm, at 4.39 eV.", "Up to 11 eV, the mean ε₂, smoothed by 0.1 eV, has peaks of 0.86 at 4.7 eV, 1.2 at 5.7 eV, 3.5 at 6.8 eV and 3.2 at 8.7 eV.", "The shift exceeds the gap that it corrects, so the strength of the absorption near the edge is uncertain. Where that absorption is strong, the index is uncertain too, even at long wavelengths. In a magnet one shift for all transitions is crude, and those within an ion's own shell, which colour many such crystals, are missing. Local fields would lower the index and the absorption most for light polarised perpendicular to its layers. In our tests on four layered semiconductors, that index less the one within the layers was 0.2 to 0.6 too high, so a large birefringence may be half the real one, and a small one many times too small or of the wrong sign. With Np, spin–orbit coupling could lower the edge by anything from almost nothing to about 1.2 eV, and no value from this spectrum is corrected for that. If p, d or f levels of Np form a band edge, spin–orbit coupling mixes them, which can brighten a weak or forbidden transition, though not one that parity forbids, and can shrink the spread between polarisations. r²SCAN+rVV10 misplaces the f levels of Np, so the transitions from or to them are unreliable.", "A weaker band lies below the main absorption, and the onset at 1 per μm may be either's.", "The remaining notes are on the crystal's structure and ground state.", "Another structure of this formula, one from Alexandria in space group R-3, lies 15 meV per atom below the crystal."]}, "run_times": {"this_property": ["HSE06 single point with band energies, 2 runs (16 atoms, 18 k-points, bands at 8 k-points, spin-polarised): 8.4 to 8.5 min each on 16 vCPUs.", "PBEsol+U single point, 2 runs (16 atoms, 8 k-points, spin-polarised): 13 s to 2.3 min each on 4 vCPUs (Intel Xeon).", "PBEsol+U search for the lowest filling of the orbitals (16 atoms, 8 k-points, spin-polarised, light settings): 3.7 min on 4 vCPUs (Intel Xeon).", "r²SCAN+rVV10 single point with independent-particle optics (16 atoms, 90 k-points, 116 empty bands, k·p interpolation between the k-points, spin-polarised): 16 min on 32 vCPUs (Intel Xeon).", "r²SCAN+rVV10 single point with independent-particle optics (16 atoms, 90 k-points, 1 k-point for the optics, 64 empty bands, spin-polarised): 9.6 min on 16 vCPUs (Intel Xeon).", "Together these used 16 vCPU-hours."]}}